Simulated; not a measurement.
{"formula": "V4CoRu5", "space_group": "P4/mmm", "property": "electric field gradients and quadrupole couplings", "method": {"name": "r²SCAN", "program": "dft", "known_error": "In our tests on 74 crystals, none a known magnet or with a U, 83 quadrupole couplings lay typically 10% from the measured ones, but small ones can be far off, and in four salts with nearly degenerate d orbitals Fe's Mössbauer splittings were mostly 1.6 to 3 times too large."}, "notes": ["The gradients are for atoms at rest. Vzz is the tensor's principal value of largest size. A coupling is the size of eQVzz/h, for the isotope's tabulated quadrupole moment Q (Stone, IAEA, INDC(NDS)-0833, 2021). A site's number counts its element's sites in the structure's order.", "The gradients are those of the magnetic state, whose order, uneven filling of the orbitals or slight distortion can give a site a gradient or an asymmetry that the structure's symmetry forbids. Where it makes a site's atoms differ, the largest is given. An NQR line leaves out the hyperfine field of that order, which would split it.", "The remaining notes are on the crystal's structure and ground state.", "r²SCAN puts the magnetic metals Cr, Fe and Co too low in energy beside many of their compounds, so one that has been made can seem unstable, most of all where that element is among its competing phases.", "r²SCAN can give a metal moments that are too large, or that the real one lacks, and can choose the wrong order."], "caution": "Some of these results are doubtful; see the notes after them.", "values": {"sites": {"V1": {"Vzz_1e21_V_per_m2": 1.08, "asymmetry": 0.0, "Vzz_axis": "along c", "isotope": "51V", "quadrupole_coupling_size_MHz": 1.35, "highest_NQR_line_MHz": 0.29}, "V2": {"Vzz_1e21_V_per_m2": 0.2, "asymmetry": 0.0, "Vzz_axis": "along c", "isotope": "51V", "quadrupole_coupling_size_MHz": 0.248, "highest_NQR_line_MHz": 0.053}, "Co": {"Vzz_1e21_V_per_m2": -0.48, "asymmetry": 0.0, "isotope": "59Co", "quadrupole_coupling_size_MHz": 4.9, "highest_NQR_line_MHz": 1.05}, "Ru1": {"Vzz_1e21_V_per_m2": -0.71, "asymmetry": 0.0, "isotope": "101Ru", "quadrupole_coupling_size_MHz": 7.91, "highest_NQR_line_MHz": 2.37}, "Ru2": {"Vzz_1e21_V_per_m2": -1.78, "asymmetry": 0.0, "isotope": "101Ru", "quadrupole_coupling_size_MHz": 19.8, "highest_NQR_line_MHz": 5.93}, "Ru3": {"Vzz_1e21_V_per_m2": -0.97, "asymmetry": 0.0, "isotope": "101Ru", "quadrupole_coupling_size_MHz": 10.8, "highest_NQR_line_MHz": 3.24}}}, "structure": {"cell": {"a": 2.992, "c": 14.852}, "sites": [["V", "2g", 0, 0, 0.1921], ["V", "2g", 0, 0, 0.3979], ["Co", "1a", 0, 0, 0], ["Ru", "1d", 0.5, 0.5, 0.5], ["Ru", "2h", 0.5, 0.5, 0.1022], ["Ru", "2h", 0.5, 0.5, 0.3005]], "relaxed_in": "r²SCAN", "starting_structure": "a calculated one from the Alexandria database"}, "ground_state": {"method": "r²SCAN", "program": "dft", "energy_above_hull_meV_per_atom": 30, "magnetic_order": "ferrimagnetic", "kind_of_order_is_decided_in_this_method": false}, "notes_on_the_results": {"notes": ["At V2, a coarser mesh of k-points changes the gradient by 12%.", "By Löwdin's projections, V1's d orbitals hold 3.81 electrons, and dxy + dx²−y² − (dxz + dyz)/2 − dz² is +0.07, with z along the axis of Vzz; V2's d orbitals hold 3.80 electrons, and dxy + dx²−y² − (dxz + dyz)/2 − dz² is 0.00, with z along the axis of Vzz. These counts move charge from anions to cations, so they compare only between sites with like neighbours, and to about 0.03 electron. A positive imbalance makes Vzz more positive, but uneven p orbitals, which aren't counted, often outweigh it.", "At Co, Ru1, Ru2 and Ru3, a coarser mesh of k-points may change the gradient by up to a quarter, or by 0.04 × 10²¹ V/m² where it is small.", "The remaining notes are on the crystal's structure and ground state.", "The magnetic order is undecided, since the lowest states are too close to rank with confidence.", "The ground state leaves out spin–orbit coupling, which is strong on Ru, and can change or remove the moments, and with them the order and any gap."]}, "run_times": {"this_property": ["r²SCAN single point with electric field gradients, 2 runs (10 atoms, spin-polarised): 93 s (2,888 k-points) and 2.1 min (1,350 k-points) on 16 vCPUs (Intel Xeon).", "r²SCAN single point (10 atoms, 1,152 k-points, spin-polarised): 72 s on 16 vCPUs (Intel Xeon).", "Together these used 77 vCPU-minutes."]}}